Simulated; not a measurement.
{"formula": "TiNbGe", "space_group": "P4/nmm", "property": "relaxed structure and formation energy", "method": {"name": "r²SCAN", "program": "dft", "known_error": "On alloys and other crystals with few anions or none in our tests, it missed measured formation enthalpies by 0.05 eV per atom and volumes by 1.5% on average. Its competing phases and elements may have used any of our builds. Put on one zero, their energies agreed within 0.13 meV per atom in nine of ten, but about one magnetic run in fifty ended in another state."}, "notes": ["A learned potential took the relaxation's first steps, and DFT finished it. No distortion of lower symmetry was looked for, except any that an order of spins or orbitals brings, so the crystal may be unstable against one.", "The hull is built from a list of measured and predicted phases of these elements, in the same method. Most of those were relaxed by a learned potential and then loosely by DFT, which in a few left the potential's cell as it was.", "In our tests the cohesive energies of 22 transition metals missed by 0.4 eV per atom on average, and a compound carries its elements' errors in proportion.", "The states at the Fermi level are averaged over about 0.1 eV.", "The formation energy is relative to ω-Ti (lower in r²SCAN than its usual form), bcc Nb and diamond Ge."], "caution": "Some of these results are doubtful; see the notes after them.", "values": {"formation_energy_eV_per_atom": -0.557, "energy_above_hull_meV_per_atom": 65, "cohesive_energy_eV_per_atom": 5.56, "band_gap_eV": 0.0, "states_at_fermi_level_per_eV_per_atom": 0.48, "unenhanced_sommerfeld_coefficient_mJ_per_K2_per_mol_of_atoms": 1.14, "density_g_per_cm3": 7.21, "volume_Å3_per_atom": 16.39, "magnetic_order": "antiferromagnetic", "kind_of_order_is_decided_in_this_method": true, "net_moment_μB_per_formula_unit": 0.0, "dimensions_of_bonding": 3, "is_polar": false, "nearest_neighbours_Å": {"Ti–Ti": 2.59, "Ti–Ge": 2.67, "Nb–Ge": 2.7}, "neighbours": {"Ti": "4 Ti at 2.59 Å, 4 Ge at 2.67 Å and 4 Nb at 3.27 Å", "Nb": "5 Ge at 2.70 Å, 4 Nb at 3.23 Å and 4 Ti at 3.27 Å", "Ge": "4 Ti at 2.67 Å and 5 Nb at 2.70 Å"}, "shortest_distances_of_other_pairs_Å": {"Ge–Ge": 3.66}, "lowest_mixture_of_other_formulas": [{"formula": "Ti3Nb7Ge6", "space_group": "Cm", "share_of_atoms": 0.508, "formation_energy_eV_per_atom": -0.641, "structure_is_from": "our own calculations"}, {"formula": "Ti5Ge3", "space_group": "P6_3/mcm", "share_of_atoms": 0.381, "formation_energy_eV_per_atom": -0.75, "structure_is_from": "the Materials Project"}, {"formula": "Nb", "share_of_atoms": 0.111}], "energy_above_that_mixture_meV_per_atom": 54}, "structure": {"origin_choice": 2, "cell": {"a": 3.657, "c": 7.353}, "sites": [["Ti", "2a", 0.75, 0.25, 0], ["Nb", "2c", 0.25, 0.25, 0.3684], ["Ge", "2c", 0.25, 0.25, 0.7354]], "relaxed_in": "r²SCAN", "before_relaxation": {"source": "a calculated one from the Alexandria database", "space_group": "P4/nmm", "origin_choice": 2, "cell": {"a": 3.664, "c": 7.405}, "sites": [["Ti", "2a", 0.75, 0.25, 0], ["Nb", "2c", 0.25, 0.25, 0.369], ["Ge", "2c", 0.25, 0.25, 0.7363]]}}, "notes_on_the_results": {"notes": ["The crystal lies 65 meV per atom above another structure of this formula, one from OQMD in space group P-62m. That structure has a formation energy of −0.622 eV per atom and 16.4 Å³ per atom, and is listed with 9 atoms in its primitive cell. On its own mesh of k-points, that structure's gap is zero in r²SCAN.", "DFT often gives a metal weak moments that the real one lacks, so this one's may not be real.", "In its magnetic order, a distortion shifts atoms by up to 0.01 Å, which is averaged out in the structure that is given."]}, "run_times": {"relaxation_and_ground_state": ["The learned potential PET-MAD, first guess at the structure, which DFT may not use (6 atoms): 14 s on 4 vCPUs (AMD EPYC).", "r²SCAN single point, 20 runs: from 9 s (6 atoms, 432 k-points, light settings) to 48 s (6 atoms, 1,000 k-points, spin-polarised) on 4 vCPUs, summing to 7.8 min.", "r²SCAN single point, 11 runs (spin-polarised): from 10 s (12 atoms, 216 k-points, light settings) to 38 s (24 atoms, 144 k-points, light settings) on 16 vCPUs (Intel Xeon), summing to 4.5 min.", "r²SCAN relaxation, 12 runs: from 7 s (6 atoms, 968 k-points, 4 steps) to 2.1 min (24 atoms, 120 k-points, spin-polarised, 4 steps) on 16 vCPUs (Intel Xeon), summing to 6.9 min.", "r²SCAN relaxation (6 atoms, 384 k-points, 6 steps): 14 s on 4 vCPUs (Intel Xeon).", "r²SCAN single point (12 atoms, 256 k-points, spin-polarised, light settings): 55 s on 4 vCPUs (Intel Xeon).", "r²SCAN single point with band energies (12 atoms, 500 k-points, bands at 336 k-points, spin-polarised): 61 s on 16 vCPUs (Intel Xeon).", "Together these used 3.9 vCPU-hours."]}}